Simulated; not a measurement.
{"formula": "La2W2O9", "space_group": "P-1", "property": "point defect", "of": {"defect": "Cl on O's site", "site": ["O", "2i", 0.2275, 0.8181, 0.0887]}, "method": {"name": "HSE06 supercell at one k-point, with the atoms held where r²SCAN left them after a search in PBEsol, and corrected for its size", "program": "VASP 6.6.1, with our DFT code for the band gap and the permittivities, and pydefect 0.10.1 for the correction", "known_error": "Twenty donors' levels were 0.13 eV from measured ones on average, but the eight deeper than 0.1 eV were 0.3 off and the worst 1.2."}, "notes": ["Only the nearest neighbours are listed, so longer bonds may be left out.", "In such a compound of W, HSE06's gap may be too wide as well as too narrow, and the levels' depths err with it.", "The remaining notes are on the crystal's structure and ground state.", "In a wide-gap oxide of Ti, V, Nb, Ta, Mo or W, the gap in r²SCAN is typically 0 to 15% below the measured edge of absorption, by our tests."], "caution": "Some of these results are doubtful; see the notes after them.", "structure": {"cell": {"a": 7.048, "b": 7.292, "c": 7.304, "alpha": 70.42, "beta": 83.41, "gamma": 84.98}, "sites": [["La", "2i", 0.124, 0.4123, 0.2708], ["La", "2i", 0.3427, 0.8486, 0.742], ["W", "2i", 0.2219, 0.9385, 0.2711], ["W", "2i", 0.3435, 0.3543, 0.7971], ["O", "2i", 0.0091, 0.0955, 0.2288], ["O", "2i", 0.1581, 0.7459, 0.4909], ["O", "2i", 0.1545, 0.354, 0.65], ["O", "2i", 0.1818, 0.5282, 0.9038], ["O", "2i", 0.2275, 0.8181, 0.0887], ["O", "2i", 0.3127, 0.0899, 0.4166], ["O", "2i", 0.3564, 0.1973, 0.0544], ["O", "2i", 0.4786, 0.4649, 0.292], ["O", "2i", 0.4873, 0.1542, 0.7233]], "relaxed_in": "r²SCAN", "starting_structure": "a measured one from the Crystallography Open Database"}, "values": {"host_band_gap_eV": 4.49, "stable_charges": [1, 0], "further_charges_may_be_stable": true, "transition_levels": [{"charges": "+1/0", "above_valence_band_eV": 3.77, "below_conduction_band_eV": 0.72}]}, "ground_state": {"method": "r²SCAN", "program": "our DFT code", "energy_above_hull_meV_per_atom": 0, "magnetic_order": "none"}, "notes_on_the_results": {"notes": ["Charges from +1 to −1 were calculated, in a supercell of 78 atoms whose images lie 9.7 Å apart. There, at one mean-value k-point, away from Γ, VASP relaxed nine defect structures with PBEsol, and then, with r²SCAN, the best at each charge that the defect held. A relaxation stops, often at its first step in the second functional, once it is predicted to gain under 4 meV more in the first or 8 meV in the second, and that gain is counted. One that runs out of steps may have up to 50 meV left. The size correction (after Kumagai and Oba) uses a static permittivity of 15 to 39 by axis. Of three sites it is on the one that is lowest at a charge of +1, by 0.70 and 1.36 eV in PBEsol. Its other charges were started only there, and on another site its levels may differ. Of the nine sites that O has, only three were calculated.", "VASP then ran HSE06 on three of the defect's structures and on the perfect cell, with the atoms held. Those are the states that were stable in r²SCAN or might become so, and the hybrid hasn't tested any other charge. The valence-band top is the perfect cell's highest level, moved by r²SCAN's step from its k-point to the true top, and the gap of 4.5 eV is HSE06's by our DFT code. These values leave out spin–orbit coupling, which narrows the ground state's gap by 0.02 eV.", "As the Fermi level rises through the gap, the defect's charge goes from +1 to 0. (+1/0) lies 3.77 eV above the valence-band top and 0.72 eV below the conduction-band bottom. No negative state was found to be stable in the gap (but no starting structure put a second electron into the first one's distortion).", "Counting from the valence-band top, the study from r²SCAN's energies, in the same gap, has (+1/0) at 3.57 eV. That study's energy at a charge of 0 isn't plain r²SCAN's, whose self-interaction tends to spread a carrier. The trapped electron's energy is taken from its orbital, as calculated in the same structure without that carrier.", "At a charge of +1, it has 1 W at 2.40 Å, 3 O at 2.71 to 2.91 Å and 2 La at 2.84 to 3.01 Å, where O had 1 W at 1.82 Å, 2 La at 2.51 to 2.93 Å and 3 O at 2.83 to 2.92 Å, and lies 0.5 Å off the site. At a charge of 0, with one unpaired electron and 78% of the atoms' spin on one W, it has 1 W at 2.39 Å, 2 O at 2.71 to 2.78 Å and 2 La at 2.87 to 2.94 Å, where O had 1 W at 1.82 Å, 2 La at 2.51 to 2.93 Å and 2 O at 2.88 to 2.92 Å, and lies 0.6 Å off the site.", "With self-interaction taken out, the study in r²SCAN traps an electron 0.92 eV from the conduction-band bottom, at a charge of 0. Methods can differ by half an eV or more on such a carrier, even on one structure.", "At a charge of −1 the extra electrons spread widely from each of the search's usual starting structures that settled in PBEsol, whose conduction band lies too low. A DX centre isn't ruled out.", "Another form of this crystal is 4 meV per atom lower, so this one may be unstable to a distortion that this supercell can't hold."]}, "run_times": {"this_property": ["Our DFT code, r²SCAN single point (26 atoms, 36 k-points): 26 s on 4 vCPUs (Intel Xeon Platinum 8259CL).", "Our DFT code, HSE06 single point with band energies (26 atoms, 3×3×3 k-mesh, bands at 1 k-point): 2.2 min on 16 vCPUs (AMD EPYC).", "Our DFT code, r²SCAN single point with band energies (26 atoms, 60 k-points, bands at 4 k-points): 65 s on 4 vCPUs (Intel Xeon Platinum 8259CL).", "Our DFT code, r²SCAN DFPT Γ-point phonons, permittivity and Born charges with their ground state (26 atoms, 36 k-points, further k-points of its own for the field's response): 6 s on one H100 GPU.", "pydefect, finite-size charge corrections, 13 runs: 2 to 5 s each on 4 vCPUs, summing to 41 s.", "Its runs, timed or not, include those on the perfect crystal, and the semilocal search for the defect's structures."]}}